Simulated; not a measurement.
{"formula": "KEuMnO3", "space_group": "Cmcm", "property": "orbital make-up of the electronic states", "method": {"name": "r²SCAN+U (U = 1.7 eV on Mn), with Löwdin's projections of the states", "program": "our DFT code", "known_error": "In our tests on eleven compounds of Cr to Ni, VASP's U, which acts on other orbitals than our DFT code's, gave the d states 1 to 9 points more of the valence edge, in one made the lowest empty state another band's, and moved the d states' centre up by up to 0.4 eV and the anion's p down by up to 0.6 in the five where those were compared, while another choice of orbitals often changes a share by 10 to 60% of itself."}, "notes": ["Our DFT code projects the states on free atoms' orbitals, made orthogonal by Löwdin's method, and our own script averages over energy, so counts and shares are approximate.", "A shell's centre is the mean energy of the middle 80% of its filled states, over all its element's atoms, and its marks are the means around their 10% and 90% points. Its count includes its share of the bonds, so a formally empty shell has one too.", "What a shell has below the lowest energy that is counted, as in the 2s bands of N, O and F, is left out, so its count can be short.", "Energies are from the valence-band top, and states are counted down to −12 eV, or −17 for K 3p. A shell may have gaps between its marks, so its centre is a mean and needn't be a level. Weight in a distant band can pull a mark far out, and the centre too.", "The U lowers the filled states of the shell that it acts on and raises the empty ones, so these figures depend on its size.", "The shares of the highest filled and the lowest empty state are means over any states that are degenerate with them. Those within 0.3 eV can differ, since a flatter band nearby can outweigh that state.", "The rest of the states lies in shells that aren't named, such as most elements' outer s, or in no orbital, as between the atoms. Most metals' empty p shells aren't projected on, so their neighbours' counts and shares take in part of that weight.", "The d shell of Eu is wide enough to take in part of the neighbours' states, so its weight in the filled states can be too high.", "These states are calculated without spin–orbit coupling, which would split Eu 4f.", "The remaining notes are on the crystal's structure and ground state.", "r²SCAN puts Eu's filled 4f levels too high, which narrows the gap of a compound of divalent Eu or closes it, and its volume can be 5% too small. It also binds trivalent Eu too weakly, by about 0.6 eV for each Eu atom beyond its usual error, in our test against measurement.", "Beside the open 4f shell of trivalent Ce, Eu or Yb, the gap in r²SCAN+U usually opens at the 4f levels, and was 4 to 8 times too narrow in our tests on five oxides.", "r²SCAN+U can choose the wrong magnetic order, or give one to a crystal that really has none."], "caution": "The crystal's structure or ground state is in some doubt; see the notes after the results.", "structure": {"cell": {"a": 3.613, "b": 12.027, "c": 9.764}, "sites": [["K", "4c", 0, 0.2684, 0.25], ["Eu", "4a", 0, 0, 0], ["Mn", "4c", 0, 0.54, 0.25], ["O", "4c", 0, 0.9549, 0.25], ["O", "8f", 0, 0.3908, 0.5703]], "relaxed_in": "r²SCAN+U (U = 1.7 eV on Mn)", "starting_structure": "a calculated one from the Open Quantum Materials Database"}, "values": {"filled_shells": {"K 3p": {"electrons_per_atom": 6.0, "centre_eV": -14.18, "lower_mark_eV": -14.3, "upper_mark_eV": -14.1}, "Eu 5d": {"electrons_per_atom": 1.2, "centre_eV": -3.54, "lower_mark_eV": -4.9, "upper_mark_eV": -1.8}, "Eu 4f": {"electrons_per_atom": 6.4, "centre_eV": -1.01, "lower_mark_eV": -2.0, "upper_mark_eV": -0.4}, "Mn 3d": {"electrons_per_atom": 5.2, "centre_eV": -3.18, "lower_mark_eV": -4.9, "upper_mark_eV": -0.7}, "O 2p": {"electrons_per_atom": 5.0, "centre_eV": -3.13, "lower_mark_eV": -4.7, "upper_mark_eV": -1.3}}, "shares_within_0.3_eV_of_the_valence_band_top_percent": {"O 2p": 36, "Mn 3d": 31, "Eu 4f": 28, "Eu 5d": 1, "the rest": 4}, "shares_within_0.3_eV_of_the_conduction_band_bottom_percent": {"Eu 4f": 68, "O 2p": 22, "Mn 3d": 7, "the rest": 3}, "shares_of_the_highest_filled_state_percent": {"O 2p": 48, "Mn 3d": 43, "Eu 4f": 4, "Eu 5d": 1, "the rest": 4}, "shares_of_the_lowest_empty_state_percent": {"Eu 4f": 84, "O 2p": 14, "Mn 3d": 1, "the rest": 1}}, "ground_state": {"method": "r²SCAN+U", "program": "our DFT code", "energy_above_hull_meV_per_atom": 137, "magnetic_order": "antiferromagnetic"}, "notes_on_the_results": {"notes": ["The highest energy at which K 3p holds most of the states is −14.03 eV, and the next band begins 8.75 eV above that.", "The remaining notes are on the crystal's structure and ground state.", "Its Eu has a moment of about 6 μB, which marks it as trivalent, or nearly so. The real trivalent ion has no moment in its ground state, since its orbital moment, which is left out here, cancels its spin. r²SCAN+U also puts its one empty majority-spin 4f level at or just above the Fermi level, which closes any real gap or makes it far too narrow.", "In its magnetic order, a distortion strains the crystal by up to 0.3% and shifts atoms by up to 0.03 Å, which is averaged out in the structure that is given.", "The electrons with a U may settle in several states, and this is the lowest that a search found in this cell."]}, "run_times": {"this_property": ["Our DFT code, r²SCAN+U single point with density of states (24 atoms, 75 k-points, 432-point k-mesh for the density of states, spin-polarised): 3.5 min on 16 vCPUs (Intel Xeon)."]}}